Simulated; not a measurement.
{"material": "amorphous SiO₂/largely crystalline HfO₂ with an oxide layer of 75% Al and 25% Ag", "family": "dipole layers between amorphous silica and largely crystalline hafnia", "design": {"dopant": "Al", "codopant": "Ag", "share": 25}, "added_cations_1e14_per_cm2": {"Ag": 1.81, "Al": 5.44}, "method": "Learned potentials made this structure. NEP89 quenched the two films, and PET-MAD relaxed them, and then, with every mass set to 25 u, melted the middle of the stack at 5000 K, held it at 3200 K for 4.5 ps, cooled it to 1400 K in 9 ps and then to 100 K, and relaxed it. r²SCAN at 500 eV (PAW, Γ point, dipole correction) then relaxed it for up to 12 steps, towards 0.12 eV/Å. Atoms tagged 0 stayed where the potentials put them, and those tagged 2 moved as one body. The undoped stacks' and crystalline oxides' values were calculated beforehand in the DFT code, with the same PAW files. A threshold shift is the vacuum step of a blank, which is the same stack with a layer of HfO₂, less this stack's.", "check_against_measurements": "This method missed its check: for six elements, differences between mean shifts were 0.32 V off, where 0.25 was allowed and predicting no change gives 0.44. That supports a large change's direction, and not its size. The other quantities are unchecked. No measured shift was compared for Ag. Measured with Al alone, in other stacks: +40 mV for each 10¹⁴/cm² (Suarez-Segovia et al., IEEE Electron Device Letters), and +0.12 V for 0.56 nm of its oxide (Zheng et al., IEEE Transactions on Electron Devices, 2022).", "limits": "There is no silicon channel, gate metal or fixed charge, and the layer was put at the interface by hand. The potentials have no explicit long-range electrostatics. PET-MAD's energies favour large dipoles more than r²SCAN's do, so it probably exaggerates differences between layers. The slab's free faces can set its gap. The melt's height is fixed by an assumed volume for each oxide, which the added thickness mostly repeats.", "note": "This is one small glass. Its step scatters from glass to glass by 0.6 to 1.2 V, depending on the layer, so only the mean of many is a prediction. A state's shares are as the DFT code divides it among the atoms, and another division would give other shares.", "zero_of_the_shifts": "The blank only adds HfO₂ to HfO₂, which should shift nothing, yet its vacuum step lies 0.26 ± 0.05 V from that of the stack with no layer, for an unknown cause. So the zero of these shifts is unsure by about that much, and those from the blank were mostly more negative than the measured ones.", "threshold_shift_of_all_cells_V": {"mean": -0.353, "standard_error": 0.078, "cells": 125, "mean_from_the_stack_with_no_layer": -0.095}, "r2SCAN": {"vacuum_step_hafnia_less_silica_eV": -1.679, "slab_gap_eV": 2.965, "highest_filled_state_shares": {"Si": 0.02, "O": 0.37, "Hf": 0.0, "Al": 0.0, "Ag": 0.6}, "lowest_empty_state_shares": {"Si": 0.0, "O": 0.38, "Hf": 0.62, "Al": 0.0, "Ag": 0.0}, "threshold_shift_V": -0.343, "largest_force_left_eV_per_angstrom": 0.101, "dopants": {"Ag": {"effective_coordination_number": 2.65, "oxygen_bond_angstrom": 2.207, "share_of_its_oxygens_on_Si": 0.75, "share_of_its_oxygens_on_Hf": 0.25}, "Al": {"effective_coordination_number": 4.13, "oxygen_bond_angstrom": 1.785, "share_of_its_oxygens_on_Si": 0.27, "share_of_its_oxygens_on_Hf": 0.73}}, "Si_O_Si_bridges": 42, "oxygens_on_one_Si": 12, "O_O_bonds": 0}, "structure_from_the_learned_potentials": {"cell_angstrom": [10.5, 10.5, 28.0], "elements": "Si O O Si O O Si O O O O O O O O O O O Si Si O Si O O O O Si Si O O Si O O Si Si O Si O Si Si O O O O Si Si O O O O O O O Si Si O O O Si Si Si O O Si O O O Si O O O Si O Hf Hf O Hf O O O Hf O O Hf O O O O O O Hf Hf Hf O O O O Hf O Hf Hf O O Hf Hf O O Hf O Hf Hf O Hf O Hf O Hf O O O O O Hf O O Hf O O O Hf O O O O O O O O O O O Hf O Hf O O Al O Al Ag Al O O Al Ag O O O O Al O Al", "tags": "110110010111001001101111011001000100010100000111100100100011011010001010111222122112212221121211222211121221122221121111221122121121211221221112111111111111111111", "positions_angstrom": [[5.279, 9.65, 10.701], [3.867, 6.611, 9.584], [6.627, 9.704, 5.198], [2.283, 10.148, 14.393], [9.952, 2.318, 13.098], [6.718, 4.893, 7.392], [4.509, 2.993, 8.105], [5.866, 2.966, 9.002], [7.6, 8.615, 7.49], [3.854, 10.191, 13.97], [5.643, 5.504, 11.226], [7.753, 6.392, 12.384], [5.556, 5.339, 5.055], [1.045, 4.351, 5.716], [4.025, 9.832, 9.681], [8.348, 3.036, 8.055], [1.243, 9.675, 5.329], [7.652, 4.832, 9.861], [1.076, 8.455, 11.965], [0.204, 8.68, 6.106], [5.113, 8.164, 11.336], [7.38, 6.93, 13.97], [5.258, 0.294, 11.787], [0.971, 9.08, 10.435], [4.457, 6.346, 7.174], [1.759, 1.181, 14.765], [5.288, 6.866, 10.374], [7.862, 9.688, 6.275], [9.864, 2.401, 6.018], [2.319, 7.454, 12.192], [4.021, 10.445, 8.215], [7.293, 3.114, 5.607], [2.915, 6.08, 5.082], [0.581, 2.273, 9.485], [3.371, 5.82, 8.237], [4.822, 3.277, 6.526], [7.117, 3.914, 8.636], [1.395, 9.735, 13.044], [1.555, 5.878, 5.971], [9.529, 3.472, 12.009], [3.652, 4.265, 8.655], [3.831, 10.454, 5.094], [1.917, 5.953, 7.552], [3.85, 1.557, 8.304], [6.113, 4.17, 6.053], [4.852, 0.776, 13.263], [6.611, 7.286, 9.474], [1.203, 3.714, 15.449], [6.617, 9.82, 9.801], [1.891, 1.73, 5.947], [5.171, 9.845, 7.233], [1.994, 2.284, 10.233], [8.015, 0.734, 6.764], [0.844, 2.901, 6.452], [7.252, 5.109, 11.442], [9.223, 9.119, 5.597], [2.683, 10.059, 7.379], [0.941, 3.118, 8.065], [10.47, 9.558, 9.212], [7.488, 8.632, 9.105], [2.395, 0.167, 5.892], [6.172, 0.881, 14.151], [10.188, 4.875, 12.444], [8.362, 2.306, 6.584], [0.06, 0.709, 9.137], [4.749, 7.971, 5.176], [0.517, 7.113, 5.714], [4.431, 6.442, 5.56], [9.008, 8.924, 9.611], [0.293, 8.938, 7.712], [9.973, 2.969, 10.497], [5.069, 9.499, 5.634], [10.201, 7.796, 12.397], [7.102, 10.168, 15.348], [8.987, 0.412, 17.778], [3.712, 9.078, 21.126], [4.829, 7.33, 21.414], [6.194, 0.327, 22.887], [2.063, 6.185, 17.153], [3.71, 5.583, 21.126], [4.827, 0.329, 21.412], [7.658, 5.377, 17.581], [9.971, 9.071, 17.595], [7.493, 9.072, 22.515], [3.712, 2.081, 21.124], [10.432, 7.296, 19.24], [8.962, 5.576, 21.126], [6.238, 2.073, 20.928], [8.637, 0.323, 22.937], [5.012, 7.413, 19.36], [10.257, 2.089, 15.032], [2.244, 9.077, 22.519], [8.852, 7.332, 17.574], [3.388, 3.831, 22.938], [2.258, 3.895, 18.831], [5.463, 3.767, 19.086], [8.637, 3.821, 22.936], [4.827, 3.832, 21.412], [8.642, 7.325, 22.943], [7.489, 2.072, 22.513], [3.295, 7.748, 16.669], [4.03, 2.14, 13.124], [6.466, 0.77, 17.007], [2.241, 2.079, 22.514], [2.978, 3.201, 14.435], [0.945, 3.829, 22.888], [8.964, 9.072, 21.126], [1.088, 5.452, 18.849], [2.672, 1.118, 18.063], [10.081, 7.324, 21.418], [10.077, 3.824, 21.413], [0.992, 9.068, 20.935], [7.492, 5.573, 22.515], [7.538, 7.386, 19.036], [6.285, 9.032, 18.704], [3.393, 7.331, 22.945], [6.227, 1.834, 18.736], [10.211, 5.602, 17.136], [2.212, 9.058, 15.575], [4.903, 0.222, 19.297], [6.24, 9.071, 20.931], [6.2, 7.325, 22.888], [1.262, 2.178, 18.802], [3.642, 6.75, 14.892], [6.195, 3.827, 22.886], [2.241, 5.58, 22.518], [0.02, 0.297, 19.282], [0.988, 2.073, 20.93], [10.21, 3.956, 19.208], [8.973, 3.883, 17.406], [6.239, 5.574, 20.93], [8.948, 3.459, 15.539], [0.99, 5.573, 20.932], [7.584, 0.066, 19.196], [0.965, 6.336, 14.421], [3.388, 0.33, 22.937], [8.961, 2.072, 21.122], [8.826, 6.676, 14.708], [0.95, 7.324, 22.894], [0.946, 0.329, 22.888], [7.514, 8.811, 16.97], [6.011, 5.735, 18.721], [4.954, 6.289, 17.069], [10.078, 0.323, 21.413], [8.938, 0.499, 15.631], [4.64, 9.156, 17.298], [9.973, 6.361, 13.349], [4.306, 3.949, 15.57], [2.535, 6.398, 13.538], [1.841, 0.913, 11.748], [0.998, 5.418, 15.884], [7.879, 3.752, 12.094], [6.28, 5.904, 14.491], [3.513, 10.15, 18.278], [3.15, 3.952, 11.128], [7.012, 8.506, 14.186], [10.39, 2.008, 17.284], [8.056, 2.416, 18.358], [2.312, 8.835, 18.384], [0.663, 9.025, 19.0], [2.887, 4.721, 13.209], [4.915, 5.573, 15.442]]}, "structure_after_r2SCAN": {"cell_angstrom": [10.5, 10.5, 28.0], "elements": "Si O O Si O O Si O O O O O O O O O O O Si Si O Si O O O O Si Si O O Si O O Si Si O Si O Si Si O O O O Si Si O O O O O O O Si Si O O O Si Si Si O O Si O O O Si O O O Si O Hf Hf O Hf O O O Hf O O Hf O O O O O O Hf Hf Hf O O O O Hf O Hf Hf O O Hf Hf O O Hf O Hf Hf O Hf O Hf O Hf O O O O O Hf O O Hf O O O Hf O O O O O O O O O O O Hf O Hf O O Al O Al Ag Al O O Al Ag O O O O Al O Al", "tags": "110110010111001001101111011001000100010100000111100100100011011010001010111222122112212221121211222211121221122221121111221122121121211221221112111111111111111111", "positions_angstrom": [[5.243, 9.581, 10.642], [3.885, 6.589, 9.587], [6.627, 9.704, 5.198], [2.323, 9.96, 14.276], [9.912, 2.143, 12.913], [6.718, 4.893, 7.392], [4.509, 2.993, 8.105], [5.86, 2.984, 9.015], [7.6, 8.615, 7.49], [3.916, 10.161, 13.948], [5.667, 5.482, 11.242], [7.814, 6.259, 12.434], [5.556, 5.339, 5.055], [1.045, 4.351, 5.716], [3.989, 9.73, 9.629], [8.348, 3.036, 8.055], [1.243, 9.675, 5.329], [7.674, 4.832, 9.851], [1.005, 8.296, 11.873], [0.204, 8.68, 6.106], [5.11, 8.121, 11.334], [7.178, 6.79, 13.935], [5.175, 0.276, 11.652], [0.93, 8.974, 10.378], [4.457, 6.346, 7.174], [1.677, 0.942, 14.637], [5.302, 6.829, 10.369], [7.862, 9.688, 6.275], [9.864, 2.401, 6.018], [2.144, 7.166, 12.021], [4.021, 10.445, 8.215], [7.293, 3.114, 5.607], [2.915, 6.08, 5.082], [0.558, 2.236, 9.447], [3.371, 5.82, 8.237], [4.822, 3.277, 6.526], [7.117, 3.914, 8.636], [1.507, 9.534, 12.901], [1.555, 5.878, 5.971], [9.461, 3.354, 11.916], [3.652, 4.265, 8.655], [3.831, 10.454, 5.094], [1.917, 5.953, 7.552], [3.85, 1.557, 8.304], [6.113, 4.17, 6.053], [4.826, 0.768, 13.125], [6.627, 7.246, 9.479], [0.991, 3.425, 15.295], [6.588, 9.778, 9.768], [1.891, 1.73, 5.947], [5.171, 9.845, 7.233], [1.948, 2.224, 10.224], [8.015, 0.734, 6.764], [0.844, 2.901, 6.452], [7.248, 5.015, 11.422], [9.223, 9.119, 5.597], [2.683, 10.059, 7.379], [0.941, 3.118, 8.065], [10.442, 9.534, 9.193], [7.482, 8.603, 9.094], [2.395, 0.167, 5.892], [6.211, 0.904, 13.9], [10.058, 4.777, 12.37], [8.362, 2.306, 6.584], [0.031, 0.675, 9.108], [4.749, 7.971, 5.176], [0.517, 7.113, 5.714], [4.431, 6.442, 5.56], [8.987, 8.906, 9.614], [0.293, 8.938, 7.712], [9.912, 2.94, 10.396], [5.069, 9.499, 5.634], [10.095, 7.761, 12.393], [6.79, 10.042, 15.163], [8.849, -0.034, 17.533], [3.541, 8.665, 20.865], [4.658, 6.917, 21.154], [6.023, -0.086, 22.627], [1.874, 5.841, 16.946], [3.539, 5.17, 20.866], [4.656, -0.084, 21.152], [7.399, 4.89, 17.276], [9.89, 8.63, 17.281], [7.322, 8.659, 22.255], [3.541, 1.668, 20.864], [10.298, 6.913, 19.015], [8.791, 5.163, 20.866], [6.067, 1.66, 20.668], [8.466, -0.09, 22.677], [4.838, 7.003, 19.113], [10.087, 1.768, 14.844], [2.073, 8.664, 22.259], [8.671, 7.018, 17.074], [3.217, 3.418, 22.678], [2.06, 3.515, 18.571], [5.26, 3.38, 18.867], [8.466, 3.408, 22.676], [4.656, 3.418, 21.152], [8.471, 6.912, 22.683], [7.318, 1.659, 22.253], [3.155, 7.377, 16.483], [3.921, 2.062, 12.942], [5.937, 0.551, 16.692], [2.07, 1.666, 22.254], [2.764, 2.927, 14.303], [0.774, 3.416, 22.628], [8.792, 8.659, 20.865], [0.872, 5.07, 18.603], [2.516, 0.75, 17.791], [9.91, 6.911, 21.157], [9.906, 3.411, 21.153], [0.821, 8.655, 20.675], [7.321, 5.16, 22.255], [7.355, 6.974, 18.582], [6.118, 8.622, 18.473], [3.222, 6.918, 22.685], [6.01, 1.46, 18.457], [9.992, 5.257, 16.902], [2.226, 8.824, 15.398], [4.72, -0.181, 19.055], [6.069, 8.658, 20.671], [6.029, 6.912, 22.628], [1.11, 1.793, 18.544], [3.472, 6.438, 14.668], [6.024, 3.414, 22.626], [2.07, 5.166, 22.258], [-0.148, -0.147, 19.018], [0.817, 1.66, 20.67], [10.01, 3.551, 18.954], [8.771, 3.495, 17.177], [6.068, 5.161, 20.67], [8.793, 3.136, 15.293], [0.819, 5.16, 20.672], [7.365, -0.282, 18.889], [0.735, 6.159, 14.31], [3.216, -0.083, 22.677], [8.79, 1.659, 20.862], [8.599, 6.64, 14.802], [0.779, 6.911, 22.633], [0.775, -0.084, 22.628], [7.418, 8.701, 16.755], [5.83, 5.327, 18.448], [4.788, 5.958, 16.818], [9.906, -0.09, 21.153], [8.686, 0.238, 15.431], [4.534, 8.765, 17.058], [9.74, 6.275, 13.23], [4.136, 3.651, 15.394], [2.285, 6.126, 13.38], [1.834, 0.781, 11.667], [0.795, 5.118, 15.685], [7.799, 3.614, 12.026], [6.146, 5.65, 14.315], [3.38, 9.798, 17.974], [3.179, 3.932, 11.01], [6.7, 8.32, 14.049], [10.245, 1.604, 17.036], [7.847, 1.956, 17.98], [2.19, 8.475, 18.147], [0.528, 8.594, 18.744], [2.582, 4.444, 13.095], [4.74, 5.257, 15.198]]}, "run_times": ["melt and quench of 2 cells with the learned potential PET-MAD, 64 runs (162 atoms): 2,179 to 6,500 s each on 4 vCPUs (AMD EPYC, Intel Xeon).", "r²SCAN relaxation, 127 runs (162 atoms): 92 to 948 s each on 16 vCPUs (AMD EPYC, Intel Xeon).", "HSE06 single point, 4 runs (162 atoms): 328 to 1,134 s each on 16 vCPUs (AMD EPYC, Intel Xeon)."]}